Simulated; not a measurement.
{"reaction": "[Sb(OH)₆]⁻ + C₃H₄O₄ ⇌ [Sb(C₃H₂O₄)(OH)₄]⁻ + 2 H₂O", "what": "Exchange of hydroxide, oxide or water for C₃H₄O₄, to give Sb(V) with 1 × malonate, at a net charge of −1", "ligand": {"name": "malonate", "as_a_neutral_molecule": "C₃H₄O₄", "SMILES_without_its_movable_protons,_and_with_its_donors_numbered": "[O-:1]C(=[O:2])CC([O-:3])=[O:4]"}, "about": "An equilibrium in water at 25 °C and infinite dilution, of the sort that decides what wet etches, cleans and polishes dissolve and keep in solution. A complex here has one central atom, and is given in its lowest form found, with whatever number of bound waters that has. Ions and ligands are crossed to fill series, so many of these species would really precipitate, polymerise or react further, or form too slowly to be seen, and none of that is considered.", "series": ["Exchange of hydroxide, oxide or water for C₃H₄O₄, to give M(V) with 1 × malonate, at a net charge of −1", "Exchange of hydroxide, oxide or water for L, with a charge of 0, to give Sb(V) with 1 × L, at a net charge of −1", "Exchange of hydroxide, oxide or water for C₃H₄O₄, to give Sb(V) with n × malonate, at a net charge of −1", "Exchange of hydroxide, oxide or water for C₃H₄O₄, to give Sb(V) with 1 × malonate, at a net charge of q"], "method": {"solvent": "There are two models of the water, both inside a continuum. The fuller one gives each solute 12 explicit outer waters, beyond any that are bound to its centre. The other has no outer waters. The continuum has no hydrogen bonds, and hydrates small or highly charged ions too weakly, so without outer waters a reaction that neutralises charge is often too favourable by many powers of ten.", "structures": "The learned potential OrbMol-v2, with a cheap continuum and corrections from DFT, searched the number of bound waters, the donors, the protons' places, the shape and the conformation. The lowest forms were then relaxed in B3LYP-D4 by PySCF, in C-PCM water with SMD's radii, with def2-SVP on H to F, def2-TZVP on heavier atoms (less the main groups' f functions), and diffuse functions on N, chalcogens and halogens. They were ranked by their free energy in ωB97M-V, the main method, less 8 kJ/mol for each bound water, which is our estimate of its gain from outer waters. The lowest was given outer waters, as were any close second and any likely form with one or two more bound waters, which may last only among outer ones. The lowest of those was then taken, by that method and the potential's vibrations, or by DFT's own where those were in doubt. It's used in every method. The model with no outer waters uses the form from which that cluster was begun, which needn't be its own lowest. Except under its clusters, a species is described below as it is with no outer waters.", "outer_waters": "The learned potential searched about 250 arrangements of the outer waters on that form, and B3LYP-D4 relaxed the whole of the likeliest cluster in which the solute keeps its protons and ligands. Its vibrations are from one-sided differences of DFT's forces, less the potential's estimate of their anharmonic error. A solute X has the chemical potential of X(H₂O)₁₂, less that of (H₂O)₁₂ at a twelfth of the liquid's concentration. One minimum so stands for the liquid's many arrangements. Bound waters may come off as it relaxes, which leaves more than 12 outer ones, and those further ones are subtracted at water's own chemical potential. The solute's conformation isn't searched again among the waters, so it may keep an inner hydrogen bond that they would really open. A free ligand, or an ion with only water's ligands, usually has the mean of two or three independent searches. Any CCSD(T) value with outer waters is ωB97M-V's, plus what CCSD(T) changes in the reaction without them, in which each proton is for this counted as H₃O⁺ less H₂O. There is none if a species has another form among the waters.", "free_energies": "All methods share the terms for nuclear motion: a rigid rotor with B3LYP-D4's unscaled harmonic vibrations, from differences of its forces, with Grimme's free-rotor entropy for modes under about 100 cm⁻¹. Small imaginary wavenumbers, which waters' nearly free turns often give, count as real. The terms include the spin's multiplicity and the symmetry number, which for a complex and its clusters is that of its donors on the nearest ideal polyhedron, halved if it's chiral and its ligand isn't. A linear complex has the whole molecule's, if that is larger. Other forms, conformers and orbital degeneracy aren't counted. Solutes are at 1 mol/L, and water is the pure liquid.", "open_forms": "Where one of the free ligand's lowest forms was closed by a hydrogen bond from an acidic OH, its open conformers were searched too, and the lowest was also given outer waters, unless it lay far higher.", "energies": "Final energies are single points by PySCF, in the def2-TZVPD basis with density fitting, in SMD's continuum of water at 25 °C, with SMD18's radii for Br and I and at least 2 Å for each metal. Elements past Kr have def2's scalar-relativistic core potentials, and there is no other relativity, no spin–orbit coupling and no counterpoise correction. The second continuum is C-PCM, with 1.2 times the van der Waals radii (1.32 Å for H, and at least 2.4 Å for metals) and no surface tensions. The values in a vacuum are on the same structures. There most ions with two or more negative charges don't bind their last electrons, which only the basis holds in. CCSD(T) is a composite estimate of its basis limit in a vacuum, with ωB97M-V's solvation energy added: Hartree–Fock in quadruple zeta, MP2's correlation extrapolated from triple and quadruple zeta (both by PySCF), and Psi4's DLPNO-CCSD(T) less its local MP2 in triple zeta, with its normal cut-offs, but for a tight one on pairs and looser ones on triples. The bases are jun-cc-pV(n+d)Z for H, B to F and Al to Cl, cc-pwCVnZ for the d block, and aug-cc-pwCVnZ less its highest diffuse shell for the heavier p block, with core potentials from Cu on. The d block's outer cores and the heavier p block's d shells are correlated, and other cores are frozen. On 14 small reactions of ours, the local approximation was 0.014 eV (0.6% of their mean size) from canonical CCSD(T) on average, and at most 0.04 eV (3%), and bound every complex a little too weakly.", "water": "With outer waters, a water molecule's chemical potential is the step from (H₂O)₁₂ to (H₂O)₁₃, by the means of about 16 searches of each. Without them, it's that of one molecule in the continuum, at 55.34 mol/L.", "properties": "Charges, spins and Wiberg's bond orders are of ωB97M-V's orbitals in SMD, in intrinsic atomic orbitals that are built on the free atoms' Hartree–Fock orbitals. The frontier levels are that calculation's too, where the lowest empty one is often a diffuse state, and the dipole is about the centre of mass.", "tests": "Of 464 species that were searched again with twice the starts, 13 came out over 14 kJ/mol lower with outer waters, which is 2.5 powers of ten in a constant, and 13 as much higher. The largest fall was 25 kJ/mol. Of 925 searches of outer waters on ions that had several, 1 ended over 25 kJ/mol above their middle one, or the lower of two. Such a stray is left out, but wouldn't be noticed in a complex with a ligand, which nearly always has only one. In 189 reactions with no outer waters, ωB97M-V/def2-QZVPPD was 2.9 kJ/mol from the main method on average (4.2% of their free energies' mean size). In 189 reactions with no outer waters, ωB97M-V by Psi4 was 0.9 kJ/mol from the main method on average (1.3% of their free energies' mean size).", "runs": "The runs below include those on rival forms, whose warnings needn't apply to the forms that are used."}, "results": [{"model": "with 12 outer waters", "equation": "[Sb(OH)₆]⁻ + C₃H₄O₄ ⇌ [Sb(C₃H₂O₄)(OH)₄]⁻ + 2 H₂O", "known_error": "We found too few measured constants of this sort to check it. As a rough guide, this is the check of our binding constants. Against 553 binding constants that were measured, or follow from measured constants, ωB97M-V's values with 12 outer waters were 2.5 powers of ten off on average (50% of their mean size), with a mean error of +1.8.", "scatter": "Independent searches of one solute's outer waters scatter by about 6 kJ/mol, which here is a standard deviation of about 1.3 in the value.", "log₁₀ K of exchange": {"ωB97M-V": 5.4, "PBE0-D3(BJ)": 5.4, "r²SCAN-D4": 4.2, "CCSD(T)": 5.7}, "agreement": "The 4 methods agree in sign, and span 1.5, or 28% of ωB97M-V's value. They share the structures and the model of the water, whose errors aren't in that spread."}, {"model": "with no outer waters", "equation": "[Sb(OH)₆]⁻ + C₃H₄O₄ ⇌ [Sb(C₃H₂O₄)(OH)₄]⁻ + 2 H₂O", "known_error": "We found too few measured constants of this sort to check it. As a rough guide, this is the check of our binding constants. Against 553 binding constants that were measured, or follow from measured constants, ωB97M-V's values with no outer waters were 9.3 powers of ten off on average (185% of their mean size), with a mean error of +9.3.", "log₁₀ K of exchange": {"ωB97M-V": 5.8, "PBE0-D3(BJ)": 6.7, "r²SCAN-D4": 6.3, "LC-ωPBE-D3(BJ)": 6.7, "CCSD(T)": 6.1}, "agreement": "The 5 methods agree in sign, and span 0.9, or 16% of ωB97M-V's value. They share the structures and the model of the water, whose errors aren't in that spread.", "in_another_continuum": {"ωB97M-V in C-PCM": 6.2}}], "free_energy's_parts_kJ_per_mol": {"ωB97M-V energy in a vacuum": -43.4, "ωB97M-V SMD solvation": 23.4, "B3LYP-D4 nuclear motion, with spin and symmetry": -13.2, "total with no outer waters": -33.3, "ωB97M-V change to the model with outer waters": 2.5, "total with 12 outer waters": -30.8}, "species": [{"species": "[Sb(OH)₆]⁻", "spin": "singlet", "coordination_number": 6, "shape": "octahedral", "bonds_to_the_centre": [{"donor": "OH", "B3LYP-D4_lengths_Å": [2.013, 2.02, 2.02, 2.02, 2.021, 2.027], "ωB97M-V_bond_orders": [0.57, 0.56, 0.56, 0.56, 0.56, 0.56]}], "ωB97M-V_charges_e": {"Sb": 2.39, "OH, on average": -0.56}, "most_positive_proton": {"on": "O", "ωB97M-V_charge_e": 0.393, "B3LYP-D4_bond_length_Å": 0.97}, "ωB97M-V_levels_eV": {"highest filled": -10.612, "lowest empty": 0.404}, "ωB97M-V_dipole_D": 3.66, "ωB97M-V_SMD_solvation_energy_kJ_per_mol": -309.4, "CCSD_T1_diagnostic": 0.0146, "B3LYP-D4_zero_point_energy_kJ_per_mol": 206.2, "B3LYP-D4_symmetric_stretch_of_the_bonds_to_the_centre_cm⁻¹": 555, "symmetry_number": 24, "searched": {"relaxations by the learned potential": 264, "constitutions ranked by DFT": 6, "forms that DFT began to relax": 5}, "its_clusters_with_outer_waters": [{"hydrogen_bonds_given_to_the_outer_waters": 6, "hydrogen_bonds_taken_from_them": 9, "ωB97M-V_charge_on_them_e": -0.35, "B3LYP-D4_bonds_to_the_centre_Å": {"OH": [2.006, 2.013, 2.022, 2.024, 2.035, 2.04]}, "ωB97M-V_chemical_potential_less_that_with_no_outer_waters_kJ_per_mol": 4.0}, {"hydrogen_bonds_given_to_the_outer_waters": 6, "hydrogen_bonds_taken_from_them": 9, "ωB97M-V_charge_on_them_e": -0.33, "B3LYP-D4_bonds_to_the_centre_Å": {"OH": [2.011, 2.015, 2.018, 2.019, 2.023, 2.037]}, "ωB97M-V_chemical_potential_less_that_with_no_outer_waters_kJ_per_mol": 5.3}, {"hydrogen_bonds_given_to_the_outer_waters": 6, "hydrogen_bonds_taken_from_them": 8, "ωB97M-V_charge_on_them_e": -0.3, "B3LYP-D4_bonds_to_the_centre_Å": {"OH": [2.009, 2.017, 2.018, 2.019, 2.029, 2.043]}, "ωB97M-V_chemical_potential_less_that_with_no_outer_waters_kJ_per_mol": 5.3}]}, {"species": "C₃H₄O₄", "spin": "singlet", "the_ligands'_movable_protons_are_on": {"carboxyl O": 2}, "most_positive_proton": {"on": "O", "ωB97M-V_charge_e": 0.434, "B3LYP-D4_bond_length_Å": 0.977}, "ωB97M-V_most_negative_donor's_charge_e": -0.59, "ωB97M-V_levels_eV": {"highest filled": -10.992, "lowest empty": 0.852}, "ωB97M-V_dipole_D": 4.01, "ωB97M-V_SMD_solvation_energy_kJ_per_mol": -56.5, "CCSD_T1_diagnostic": 0.0157, "B3LYP-D4_zero_point_energy_kJ_per_mol": 200.4, "symmetry_number": 1, "searched": {"relaxations by the learned potential": 352, "constitutions ranked by DFT": 2, "forms that DFT began to relax": 8}, "other_forms": [{"form": "C₃H₄O₄", "spin": "singlet", "the_ligands'_movable_protons_are_on": {"carboxyl O": 2}, "conformation": "closed by a hydrogen bond from an acidic OH to another of its oxygens", "free_energy_above_it_with_no_outer_waters_kJ_per_mol": {"ωB97M-V": -3.6, "PBE0-D3(BJ)": -7.9, "r²SCAN-D4": -8.0, "LC-ωPBE-D3(BJ)": -5.3}}], "forms_compared_with_outer_waters": {"about": "Each is from its own search, and as DFT left it. Their free energies are by ωB97M-V and the learned potential's vibrations, and are unsure by about 10 kJ/mol. ", "forms": [{"form": "C₃H₄O₄", "spin": "singlet", "the_ligands'_movable_protons_are_on": {"carboxyl O": 2}, "free_energy_kJ_per_mol": 0}, {"form": "C₃H₄O₄", "spin": "singlet", "the_ligands'_movable_protons_are_on": {"carboxyl O": 2}, "conformation": "closed by a hydrogen bond from an acidic OH to another of its oxygens", "free_energy_kJ_per_mol": 7}]}, "its_clusters_with_outer_waters": [{"hydrogen_bonds_given_to_the_outer_waters": 2, "hydrogen_bonds_taken_from_them": 4, "ωB97M-V_charge_on_them_e": 0.11, "ωB97M-V_chemical_potential_less_that_with_no_outer_waters_kJ_per_mol": 4.6}, {"hydrogen_bonds_given_to_the_outer_waters": 2, "hydrogen_bonds_taken_from_them": 5, "ωB97M-V_charge_on_them_e": 0.05, "ωB97M-V_chemical_potential_less_that_with_no_outer_waters_kJ_per_mol": -3.6}, {"hydrogen_bonds_given_to_the_outer_waters": 2, "hydrogen_bonds_taken_from_them": 3, "ωB97M-V_charge_on_them_e": 0.13, "ωB97M-V_chemical_potential_less_that_with_no_outer_waters_kJ_per_mol": 4.9}]}, {"species": "[Sb(C₃H₂O₄)(OH)₄]⁻", "spin": "singlet", "coordination_number": 6, "shape": "octahedral", "opposite_each_other": ["OH and OH", "OH and carboxyl O of C₃H₂O₄", "OH and carboxyl O of C₃H₂O₄"], "bonds_to_the_centre": [{"donor": "carboxyl O of C₃H₂O₄", "B3LYP-D4_lengths_Å": [2.082, 2.085], "ωB97M-V_bond_orders": [0.43, 0.43]}, {"donor": "OH", "B3LYP-D4_lengths_Å": [1.983, 1.991, 1.993, 1.995], "ωB97M-V_bond_orders": [0.62, 0.61, 0.61, 0.61]}], "ωB97M-V_charges_e": {"Sb": 2.4, "C₃H₂O₄": -1.31, "OH, on average": -0.52}, "most_positive_proton": {"on": "O", "ωB97M-V_charge_e": 0.405, "B3LYP-D4_bond_length_Å": 0.972}, "ωB97M-V_levels_eV": {"highest filled": -10.264, "lowest empty": 0.279}, "ωB97M-V_dipole_D": 7.51, "ωB97M-V_SMD_solvation_energy_kJ_per_mol": -280.9, "CCSD_T1_diagnostic": 0.0163, "B3LYP-D4_zero_point_energy_kJ_per_mol": 282.9, "symmetry_number": 2, "searched": {"relaxations by the learned potential": 220, "constitutions ranked by DFT": 16, "forms that DFT began to relax": 9}, "other_forms": [{"form": "[Sb(C₃H₃O₄)(OH)₅]⁻", "spin": "singlet", "shape": "octahedral", "donors": {"carboxyl O of C₃H₃O₄": 1, "OH": 5}, "the_ligands'_movable_protons_are_on": {"carboxyl O": 1}, "free_energy_above_it_with_no_outer_waters_kJ_per_mol": {"ωB97M-V": 17.4, "PBE0-D3(BJ)": 15.1, "r²SCAN-D4": 13.2, "LC-ωPBE-D3(BJ)": 20.2}}], "B3LYP-D4_harmonic_wavenumbers_cm⁻¹": "62i 59 73 103 133 162 171 196 211 218 232 238 242 254 269 276 286 338 431 449 533 555 567 581 583 642 731 810 934 941 944 950 966 981 990 1168 1290 1307 1364 1386 1667 1698 3052 3172 3764 3766 3770 3773", "B3LYP-D4_atoms_Å": "Sb 0.000 0.000 0.000; O 0.870 -0.825 1.706; C 1.183 -0.225 2.828; O 1.616 -0.866 3.780; C 1.047 1.286 2.912; C -0.241 1.904 2.397; O -0.727 1.498 1.251; O -0.797 2.797 3.030; H 1.862 1.706 2.296; H 1.206 1.602 3.948; O 1.623 1.097 -0.355; O -0.791 0.924 -1.566; O -1.707 -0.900 0.506; O 0.698 -1.634 -0.902; H 2.398 0.695 0.072; H -1.725 0.670 -1.658; H -1.752 -1.762 0.059; H 0.725 -1.491 -1.863", "forms_compared_with_outer_waters": {"about": "Each is from its own search, and as DFT left it. Their free energies are by ωB97M-V and the learned potential's vibrations, and are unsure by about 10 kJ/mol. ", "forms": [{"form": "[Sb(C₃H₂O₄)(OH)₄]⁻", "spin": "singlet", "shape": "octahedral", "donors": {"carboxyl O of C₃H₂O₄": 2, "OH": 4}, "free_energy_kJ_per_mol": 0}, {"form": "[Sb(C₃H₃O₄)(OH)₅]⁻", "spin": "singlet", "shape": "octahedral", "donors": {"carboxyl O of C₃H₃O₄": 1, "OH": 5}, "the_ligands'_movable_protons_are_on": {"carboxyl O": 1}, "free_energy_kJ_per_mol": 25}]}, "its_clusters_with_outer_waters": [{"hydrogen_bonds_given_to_the_outer_waters": 3, "hydrogen_bonds_taken_from_them": 9, "ωB97M-V_charge_on_them_e": -0.33, "B3LYP-D4_bonds_to_the_centre_Å": {"carboxyl O of C₃H₂O₄": [2.075, 2.085], "OH": [1.98, 1.985, 1.989, 2.003]}, "ωB97M-V_chemical_potential_less_that_with_no_outer_waters_kJ_per_mol": -8.8}], "the_first_cluster's_B3LYP-D4_atoms_Å": "Sb 0.000 0.000 0.000; O 0.309 -1.068 1.764; C 0.674 -0.623 2.925; O 0.805 -1.406 3.874; C 0.994 0.846 3.106; C 0.092 1.863 2.429; O -0.324 1.653 1.212; O -0.205 2.901 3.020; H 2.001 0.992 2.674; H 1.053 1.077 4.174; O 1.912 0.509 -0.088; O -0.333 1.189 -1.554; O -1.950 -0.334 0.313; O 0.229 -1.752 -0.913; H 2.492 -0.147 0.390; H -1.017 0.799 -2.124; H -2.184 -1.265 0.083; H 0.603 -1.642 -1.834; O -2.128 4.375 1.604; H -1.406 3.912 2.084; H -2.036 4.073 0.670; O 2.947 0.571 -2.596; H 2.735 1.427 -2.998; H 2.571 0.618 -1.679; O 0.831 -4.029 2.897; H 1.410 -4.552 3.470; H 0.803 -3.135 3.309; O 3.493 -1.299 1.155; H 3.029 -2.140 0.897; H 4.365 -1.350 0.738; O 1.994 -3.448 0.425; H 1.566 -3.695 1.277; H 1.327 -2.897 -0.046; O -2.081 3.385 -1.015; H -1.337 2.763 -1.156; H -2.839 2.774 -0.880; O -3.924 1.397 -0.362; H -4.563 0.974 -0.954; H -3.225 0.718 -0.180; O -2.148 -3.013 -0.444; H -1.253 -2.754 -0.766; H -2.671 -3.171 -1.245; O -4.147 2.526 2.192; H -4.235 2.134 1.296; H -3.473 3.235 2.061; O 1.318 -1.479 -3.358; H 1.914 -0.703 -3.194; H 0.666 -1.166 -4.003; O -2.715 0.204 2.985; H -2.397 -0.043 2.091; H -3.212 1.035 2.823; O 1.514 -0.593 6.449; H 1.259 -0.875 5.543; H 1.391 -1.384 6.994"}], "run_times": ["a search by a learned potential (OrbMol-v2, with a cheap continuum), with single points by B3LYP-D4 in C-PCM water in PySCF, 3 runs (3 to 13 atoms): 18 to 197 s each on 8 vCPUs (AMD EPYC).", "relaxation of the likeliest forms by B3LYP-D4 in C-PCM water, in PySCF, 2 runs (13 to 21 atoms): 206 to 944 s each on 8 vCPUs (AMD EPYC).", "a search by a learned potential (OrbMol-v2, with a cheap continuum), with single points and forces by B3LYP-D4 in C-PCM water in PySCF, 2 runs (11 to 13 atoms): 68 to 156 s each on 8 vCPUs (AMD EPYC, Intel Xeon).", "relaxation of the likeliest forms by B3LYP-D4 in C-PCM water, in PySCF, 3 runs (3 to 11 atoms): 17 to 144 s each on 4 vCPUs (AMD EPYC).", "vibrations by B3LYP-D4 in C-PCM water, in PySCF, 3 runs (3 to 11 atoms): 5 to 209 s each on 4 vCPUs (AMD EPYC).", "def2-TZVPD single points in PySCF, in four functionals in SMD water, and in ωB97M-V also in C-PCM and a vacuum, 14 runs (3 to 21 atoms): 11 to 1,012 s each on 4 vCPUs (AMD EPYC, Intel Xeon).", "vibrations by B3LYP-D4 in C-PCM water, in PySCF, 3 runs (13 to 21 atoms): 135 to 407 s each on 16 vCPUs (AMD EPYC, Intel Xeon).", "a search of outer waters by a learned potential (OrbMol-v2, with a cheap continuum), 11 runs (47 to 57 atoms): 660 to 1,406 s each on 32 vCPUs (AMD EPYC, Intel Xeon).", "relaxation with outer waters by B3LYP-D4 in C-PCM water, in PySCF, 11 runs (47 to 57 atoms): 398 to 1,093 s each on 16 vCPUs (AMD EPYC, Intel Xeon).", "vibrations with outer waters by B3LYP-D4 in C-PCM water, in PySCF, 12 runs (47 to 54 atoms): 1,158 to 2,318 s each on 32 vCPUs (AMD EPYC, Intel Xeon).", "def2-TZVPD single points in PySCF, in three functionals in SMD water, 9 runs (47 to 49 atoms): 655 to 1,094 s each on 16 vCPUs (AMD EPYC, Intel Xeon).", "a search by a learned potential (OrbMol-v2, with a cheap continuum), with single points and forces by B3LYP-D4 in C-PCM water in PySCF (21 atoms): 392 s on 16 vCPUs (AMD EPYC).", "def2-TZVPD single points in PySCF, in three functionals in SMD water, 2 runs (54 to 57 atoms): 843 to 1,015 s each on 32 vCPUs (AMD EPYC)."]}